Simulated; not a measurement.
{"formula": "Sr4AsPBr2", "space_group": "P2/m", "property": "effective masses", "method": {"name": "r²SCAN+rVV10 without spin–orbit coupling or phonons, as the bare bands' conductivity masses, averaged over each edge's carriers at 300 K", "program": "The DFT code and BoltzTraP2 26.3.1", "known_error": "In our tests against HSE06 with spin–orbit coupling, r²SCAN's mean masses were 8% off for the electrons of 12 semiconductors and 13% off for the holes of nine, which were mostly too light."}, "notes": ["A carrier's mass is the harmonic mean over directions.", "The distance to the next band is the least at one k-point, among the states within 0.1 eV of the edge.", "Coordinates of k are in the reciprocal axes of the conventional cell.", "The remaining notes are on the crystal's structure and ground state.", "The gap in r²SCAN+rVV10 is typically 20 to 30% too narrow, by our tests."], "values": {"electron_mass_mₑ": 0.45, "electron_masses_by_direction_mₑ": {"at 4° from [101]": 0.45, "across that direction": 0.44}, "electron_density_of_states_mass_mₑ": 1.1, "effective_density_of_conduction_states_at_300_K_per_cm3": 2.7e+19, "conduction_bottom_at": "zone-boundary point k = (0.5, 0.5, −0.5)", "distance_to_the_next_conduction_band_eV": 0.0, "hole_mass_mₑ": 2.2, "hole_masses_by_direction_mₑ": {"along b": 0.96, "at 10° from [101]": 4.4, "at 10° from [10−1]": 8.2}, "hole_density_of_states_mass_mₑ": 3.1, "effective_density_of_valence_states_at_300_K_per_cm3": 1.4e+20, "valence_top_at": "Γ", "distance_to_the_next_valence_band_eV": 0.01}, "structure": {"cell": {"a": 7.774, "b": 4.487, "c": 7.767, "beta": 109.49}, "sites": [["Sr", "2m", 0.266, 0, 0.7881], ["Sr", "2n", 0.2412, 0.5, 0.2132], ["As", "1a", 0, 0, 0], ["P", "1e", 0.5, 0.5, 0], ["Br", "1f", 0, 0.5, 0.5], ["Br", "1g", 0.5, 0, 0.5]], "relaxed_in": "r²SCAN+rVV10", "starting_structure": "a calculated one from the Alexandria database"}, "ground_state": {"method": "r²SCAN+rVV10", "program": "dft", "energy_above_hull_meV_per_atom": 1, "magnetic_order": "none"}, "notes_on_the_results": {"notes": ["The conduction band comes within 0.02 eV of its bottom at Γ too.", "Two bands meet at the conduction bottom, to within 5 meV."]}, "run_times": {"this_property": ["r²SCAN+rVV10 single point with band energies, 5 runs (8 atoms, 36 k-points): from 6 s to 12 s (both of those: bands at 320 k-points) on 16 vCPUs, summing to 50 s.", "r²SCAN+rVV10 single point with band energies, 2 runs (8 atoms, 36 k-points): 5 s (bands at 1 k-point) and 10 s (bands at 60 k-points) on 4 vCPUs (AMD EPYC).", "BoltzTraP2, band interpolation and Boltzmann transport (8 atoms, 6 bands, 636 irreducible k-points): 26 s on 4 vCPUs (Intel Xeon).", "Together these used 16 vCPU-minutes."]}}